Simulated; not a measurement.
{"property": "adsorption energy", "adsorbate": "WF6", "adsorbate_name": "tungsten hexafluoride", "adsorbate_formula": "F6W", "surface": "bare Rh(111)", "series": ["Adsorption of compounds of W on bare Rh(111), changing the ligands", "Adsorption of the compounds MF6 on bare Rh(111), changing the central atom M", "Adsorption of WF6 on the close-packed faces of bare metals, changing the metal"], "definition": "The energy of the slab with one adsorbate, less those of the relaxed clean slab and the free adsorbate, so that a negative one means binding. It has no zero-point, thermal or spin–orbit term.", "method": "Plane-wave PAW DFT, with a dipole correction and Gaussian smearing of 0.2 eV, extrapolated to none. r²SCAN+rVV10 relaxed the slabs at a cutoff of 570 eV with a shifted 2×2 mesh, and their energies are single points with a Γ-centred 3×3 mesh. rev-vdW-DF2 and vdW-DF2 each relaxed the lowest structure and its references again, with no search of its own (so a looser form may be lower in it) and with the slab scaled to its own lattice, at 510 eV (570 for vdW-DF2). The free adsorbate is in a box, at Γ with 0.01 eV of smearing. The DFT code's cutoffs are the middle of a smooth edge, and its single points have its search for lower electronic states. The slab's runs have no spin, though r²SCAN+rVV10 would lower the clean one's free energy at this smearing by 0.10 eV by making it magnetic, which is probably an artefact.", "slab": "The slab was cut from the bulk crystal, with 4 atomic layers. The lowest 2 are held at the bulk's places. Its cell has 64 Rh, and one adsorbate on one side, which is 1.01 per nm².", "search": "The learned potential PET-MAD with D3 and another learned potential proposed poses from 240 starts and 48 further moves. DFT took a few steps in 10 trials, and went on to relax 3. The search was for the whole molecule, and didn't look for its reactions, whose products may lie much lower. Starts were put in contact, so a barrier may lie between the gas and a structure here.", "known_errors": "Against 16 measured energies of NH₃ and small organic molecules on Cu, Ag, Au and Pt, r²SCAN+rVV10 failed our check. It missed them by 0.22 eV on average (31% of their mean), always binding too strongly, and changes between like cases by 0.22 eV (42%). The other methods' errors in the energies were 11% in rev-vdW-DF2, 34% in vdW-DF2 and 55% in RPBE (4 cases). None of those adsorbates had F or W. Against the RPA on its own structures, on Cu, Ru, Mo and TiN, r²SCAN+rVV10 bound molecules more strongly by 0.42 eV on average (44%, in 38 cases), and atoms and radicals by 0.45 eV (12%, in 17). rev-vdW-DF2 did so by 21% and 13%. In 70 random cases, two searches that were at least as thorough as this one differed by over 0.05 eV in five (by up to 1.2 eV, or about 50%), and in a sixth only one of them found a minimum with the molecule whole. So a lower structure is missed in a few per cent or more. In 25 cases, 1.3 to 2 times the area moved the energy by 0.02 eV on average (1%), and 0.19 at most. On ten metallic faces two more held layers moved CO's and O's energies by 0.06 eV on average (2%), and by 0.13 at most.", "adsorption_energy_eV": {"r²SCAN+rVV10": -0.76, "rev-vdW-DF2": -0.13, "vdW-DF2": 0.09}, "agreement": "The functionals disagree on the sign, which is negative only in r²SCAN+rVV10 and rev-vdW-DF2. They span 0.85 eV, or 112% of r²SCAN+rVV10's value.", "in_r²SCAN+rVV10": {"geometry": {"about": "A bond here is a distance within 0.4 Å of the sum of two covalent radii, or 0.3 Å with H.", "binding": "Its W is bonded to 1 Rh of the surface; 3 of its F are each bonded to 1 Rh of the surface.", "bonds_to_the_surface": {"adsorbate W (which had bonds to 6 F) to surface Rh": {"ang": [2.35], "bond_index_ICOBI": [1.12]}, "adsorbate F (which had bonds to 1 W) to surface Rh": {"ang": [2.07, 2.16, 2.17], "bond_index_ICOBI": [0.22, 0.18, 0.17]}}, "height_of_its_lowest_F_over_the_outermost_Rh_ang": 2.04, "its_most_changed_bonds_free_and_adsorbed_ang": {"W–F": [[1.838, 2.074], [1.838, 2.051], [1.838, 2.036], [1.838, 1.871]]}, "largest_move_in_the_slab_but_for_H_ang": {"Rh": 0.1}, "shortest_distance_to_its_periodic_images_ang": 7.04}, "parts_of_the_energy_eV": {"straining_the_slab": 0.13, "straining_the_adsorbate": 4.56, "joining_the_two_in_those_shapes": -5.45}, "rVV10's_term_within_the_whole_eV": -0.58, "bader_charges_e": {"net_on_the_adsorbate's_atoms": -0.79, "at_its_closest_bonds_before_and_after": {"adsorbate W (which had bonds to 6 F)": [3.51, 2.98], "adsorbate F (which had bonds to 1 W)": [-0.58, -0.65], "surface Rh": [-0.06, -0.29]}}, "dipole_of_the_free_adsorbate_debye": 0.0, "work_function_clean_and_covered_eV": [5.23, 6.34], "d_band_centre_of_the_clean_site_from_the_fermi_level_eV": {"Rh": -1.91}, "other_relaxed_structures": [{"binding": "Its F is near enough to the surface's Rh for a long or partial bond.", "closest_bonds": ["adsorbate F (which had bonds to 1 W) to surface Rh, 2.47 Å"], "energy_from_the_same_zero_eV": -0.63}], "structure": {"about": "In Å, from the slab's nearest atom, with z along the outward normal.", "cell_ang": [[10.714, 0.0, 0.0], [-5.357, 9.279, 0.0], [0.0, 0.0, 27.0]], "adsorbate": ["W -1.22 -2.04 2.42", "F -2.93 -2.66 2.85", "F -0.18 -0.29 2.04", "F -0.92 -3.82 2.91", "F -0.79 -1.38 4.12", "F 0.78 -2.42 2.15", "F -2.50 -0.48 2.16"], "nearest_atoms_of_the_slab": ["Rh 0.00 0.00 0.00", "Rh 1.33 -2.37 0.06", "Rh -2.73 -0.03 0.05", "Rh -1.36 -2.35 0.10", "Rh -4.05 -2.37 -0.01", "Rh -0.03 -4.69 -0.01", "Rh -2.70 -4.67 -0.01", "Rh -1.37 2.31 -0.02", "Rh 2.68 -0.02 -0.02", "Rh 1.33 2.30 -0.02", "Rh -5.39 -0.03 -0.01", "Rh 2.67 -4.69 -0.01", "Rh -4.05 2.29 -0.01", "Rh 4.01 -2.36 -0.01"]}}, "as_the_other_functionals_relaxed_it": {"rev-vdW-DF2": {"lattice_longer_by_percent": 0.6, "bond_from_its_W_to_Rh_ang": 2.38}, "vdW-DF2": {"lattice_longer_by_percent": 4.3, "bond_from_its_W_to_Rh_ang": 2.42}}, "orbital_levels_from_the_vacuum_eV": {"about": "An empty level within 1.2 eV of the vacuum is left out.", "r²SCAN+rVV10": {"free_adsorbate": {"highest_filled": -11.17, "lowest_empty": -5.23}}}, "runs_below": "They are those on the slab with its adsorbate, and any that ran out of memory. The references' had like inputs, and are left out with their warnings. The first steps were stopped after six on purpose, which the DFT code can call a failure.", "run_times": ["relaxations with a learned potential, and not DFT (71 atoms): 42 s on one shared H100.", "search for poses with the learned potential PET-MAD-S 1.6.0 and D3 (71 atoms): 1,242 s on 16 vCPUs (AMD EPYC).", "r²SCAN+rVV10 first steps from several poses in the DFT code, 3 runs (71 atoms): 429 to 912 s each on 8 vCPUs (AMD EPYC).", "r²SCAN+rVV10 relaxation (71 atoms): 284 s on 8 vCPUs (AMD EPYC).", "run in the DFT code that needed more memory: 382 s on 8 vCPUs (AMD EPYC).", "r²SCAN+rVV10 single point (71 atoms): 587 s on 16 vCPUs (Intel Xeon).", "r²SCAN+rVV10 single point (71 atoms): 1,086 s on 8 vCPUs (Intel Xeon).", "rev-vdW-DF2 relaxation (71 atoms): 151 s on 8 vCPUs (Intel Xeon).", "rev-vdW-DF2 single point (71 atoms): 79 s on 8 vCPUs (AMD EPYC).", "vdW-DF2 relaxation (71 atoms): 244 s on 8 vCPUs (Intel Xeon).", "vdW-DF2 single point (71 atoms): 99 s on 8 vCPUs (AMD EPYC)."]}